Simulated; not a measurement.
{"material": "amorphous SiO₂/largely crystalline HfO₂ with an oxide layer of 75% Zr and 25% B", "family": "dipole layers between amorphous silica and largely crystalline hafnia", "design": {"dopant": "B", "codopant": "Zr", "share": 75}, "added_cations_1e14_per_cm2": {"B": 1.81, "Zr": 5.44}, "method": "Learned potentials made this structure. NEP89 quenched the two films, and PET-MAD relaxed them, and then, with every mass set to 25 u, melted the middle of the stack at 5000 K, held it at 3200 K for 4.5 ps, cooled it to 1400 K in 9 ps and then to 100 K, and relaxed it. r²SCAN at 500 eV (PAW, Γ point, dipole correction) then relaxed it for up to 12 steps, towards 0.12 eV/Å. Atoms tagged 0 stayed where the potentials put them, and those tagged 2 moved as one body. The undoped stacks' and crystalline oxides' values were calculated beforehand in the DFT code, with the same PAW files. A threshold shift is the vacuum step of a blank, which is the same stack with a layer of HfO₂, less this stack's.", "check_against_measurements": "This method missed its check: for six elements, differences between mean shifts were 0.32 V off, where 0.25 was allowed and predicting no change gives 0.44. That supports a large change's direction, and not its size. The other quantities are unchecked. No measured shift was compared for B. No measured shift was compared for Zr.", "limits": "There is no silicon channel, gate metal or fixed charge, and the layer was put at the interface by hand. The potentials have no explicit long-range electrostatics. PET-MAD's energies favour large dipoles more than r²SCAN's do, so it probably exaggerates differences between layers. The slab's free faces can set its gap. The melt's height is fixed by an assumed volume for each oxide, which the added thickness mostly repeats.", "note": "This is one small glass. Its step scatters from glass to glass by 0.6 to 1.2 V, depending on the layer, so only the mean of many is a prediction. A state's shares are as the DFT code divides it among the atoms, and another division would give other shares.", "zero_of_the_shifts": "The blank only adds HfO₂ to HfO₂, which should shift nothing, yet its vacuum step lies 0.26 ± 0.05 V from that of the stack with no layer, for an unknown cause. So the zero of these shifts is unsure by about that much, and those from the blank were mostly more negative than the measured ones. This layer's mean shift is negative from the blank and positive from the stack with no layer, so the calculation doesn't show which way it moves a threshold.", "threshold_shift_of_all_cells_V": {"mean": -0.106, "standard_error": 0.074, "cells": 128, "mean_from_the_stack_with_no_layer": 0.158}, "r2SCAN": {"vacuum_step_hafnia_less_silica_eV": -2.265, "slab_gap_eV": 3.767, "highest_filled_state_shares": {"Si": 0.03, "O": 0.95, "Hf": 0.01, "Zr": 0.01, "B": 0.0}, "lowest_empty_state_shares": {"Si": 0.0, "O": 0.38, "Hf": 0.37, "Zr": 0.24, "B": 0.0}, "threshold_shift_V": 0.481, "largest_force_left_eV_per_angstrom": 1.969, "dopants": {"B": {"effective_coordination_number": 3.25, "oxygen_bond_angstrom": 1.42, "share_of_its_oxygens_on_Si": 0.29, "share_of_its_oxygens_on_Hf": 0.29}, "Zr": {"effective_coordination_number": 5.37, "oxygen_bond_angstrom": 2.093, "share_of_its_oxygens_on_Si": 0.32, "share_of_its_oxygens_on_Hf": 0.61}}, "Si_O_Si_bridges": 42, "oxygens_on_one_Si": 12, "O_O_bonds": 0}, "structure_from_the_learned_potentials": {"cell_angstrom": [10.5, 10.5, 29.0], "elements": "Si Si Si O O Si O Si O O O O O Si O Si O Si O O O Si O O Si O O O O O Si Si Si O Si Si O Si O O O O Si O Si O O O O O Si Si O O O Si Si O O O Si O O Si O O O O O O O O O O Hf O Hf Hf Hf O O Hf O O O O O O Hf Hf O Hf Hf O O Hf Hf O O Hf Hf Hf O O O Hf O Hf O Hf Hf O O O O O Hf O O Hf O O O O O O O O O O Hf O O O O O Hf O O Hf O O O Hf O Zr O O O Zr O O O O Zr B O B O O O O O Zr Zr O Zr", "tags": "01111111100001010101110111110010001100111110011111000000000100001001011121112222112112211221212212122121211122121112112211112121121122212122222111111111111111111111111", "positions_angstrom": [[6.223, 4.49, 6.573], [6.495, 4.07, 9.792], [8.669, 2.307, 10.619], [0.998, 4.938, 12.13], [8.698, 6.627, 12.514], [1.454, 5.54, 10.694], [0.595, 5.23, 9.373], [7.647, 5.359, 12.31], [7.439, 5.146, 10.656], [4.187, 0.811, 5.923], [7.568, 8.087, 6.025], [6.368, 3.982, 8.101], [7.666, 4.291, 5.826], [5.686, 0.821, 16.215], [9.73, 7.758, 7.506], [5.242, 10.195, 11.191], [4.166, 2.169, 8.117], [8.043, 9.83, 14.696], [9.373, 4.705, 7.76], [4.498, 10.093, 12.609], [6.697, 0.211, 15.109], [2.941, 9.564, 12.802], [4.89, 8.663, 6.378], [1.363, 7.776, 16.23], [8.549, 8.139, 11.949], [5.161, 6.319, 9.882], [7.287, 7.919, 10.933], [6.83, 10.478, 10.889], [3.679, 10.112, 8.216], [10.27, 10.38, 7.233], [7.494, 0.131, 9.363], [9.988, 9.17, 8.247], [6.169, 7.696, 6.834], [6.127, 0.39, 8.398], [5.995, 7.68, 9.977], [4.243, 5.31, 10.764], [9.416, 6.224, 5.476], [9.2, 7.764, 5.971], [9.78, 3.337, 10.131], [2.836, 4.933, 10.128], [3.087, 8.208, 13.731], [8.539, 4.129, 12.966], [0.983, 8.632, 10.547], [8.571, 9.499, 8.924], [10.389, 3.931, 8.772], [1.529, 7.152, 10.752], [8.745, 1.154, 9.525], [7.139, 2.704, 10.348], [9.937, 8.669, 11.208], [8.189, 9.165, 13.216], [9.216, 4.729, 6.13], [3.746, 9.859, 6.596], [6.428, 7.874, 8.457], [5.076, 3.48, 5.968], [2.205, 9.547, 6.056], [0.645, 10.102, 5.9], [0.906, 2.618, 6.231], [0.977, 9.071, 8.867], [0.717, 1.18, 5.428], [5.082, 3.954, 10.571], [3.995, 2.358, 6.497], [5.842, 6.102, 6.535], [2.51, 2.918, 6.105], [4.596, 0.791, 8.879], [4.436, 0.898, 10.453], [0.59, 2.769, 7.851], [10.373, 3.712, 5.554], [2.01, 9.542, 11.458], [10.183, 8.895, 5.205], [4.92, 8.791, 10.456], [6.088, 5.811, 18.233], [3.896, 6.015, 12.143], [9.785, 4.639, 21.973], [2.753, 8.887, 18.145], [8.096, 4.802, 18.356], [6.269, 8.539, 17.963], [1.036, 0.504, 22.266], [6.285, 8.412, 23.363], [2.781, 3.166, 23.365], [6.285, 9.886, 21.974], [4.751, 0.808, 20.104], [9.789, 2.171, 19.623], [6.284, 1.914, 21.78], [0.738, 0.693, 20.125], [4.411, 6.083, 20.178], [4.533, 1.869, 23.738], [1.034, 1.874, 23.738], [4.431, 10.256, 16.375], [6.472, 2.159, 19.595], [9.784, 3.168, 23.365], [2.786, 9.889, 21.979], [9.913, 7.349, 19.709], [6.281, 3.165, 23.365], [3.685, 7.45, 16.208], [1.034, 7.122, 23.739], [9.788, 8.417, 23.367], [9.72, 7.226, 16.314], [2.785, 1.916, 21.78], [2.349, 6.233, 17.812], [4.534, 0.502, 22.265], [4.532, 5.751, 22.258], [6.267, 7.088, 16.377], [6.288, 7.163, 21.776], [1.115, 3.22, 19.598], [8.03, 1.87, 23.736], [1.06, 10.082, 18.494], [6.345, 0.648, 17.814], [3.042, 2.424, 19.661], [8.035, 7.12, 23.732], [1.034, 5.756, 22.262], [6.142, 7.21, 19.702], [1.03, 4.316, 23.792], [6.81, 3.322, 17.845], [8.051, 0.669, 19.935], [8.041, 8.47, 19.81], [4.533, 4.311, 23.786], [1.092, 4.452, 17.951], [1.079, 5.998, 20.133], [9.79, 1.919, 21.782], [2.785, 8.415, 23.365], [1.042, 8.538, 19.907], [4.848, 3.307, 19.511], [9.834, 8.748, 18.005], [9.747, 0.884, 17.905], [8.033, 4.312, 23.788], [8.091, 5.991, 20.027], [9.787, 9.889, 21.978], [4.533, 8.526, 19.911], [8.093, 3.295, 20.009], [6.284, 4.636, 21.973], [2.753, 7.274, 19.682], [5.267, 5.35, 15.832], [4.536, 7.118, 23.732], [2.783, 7.166, 21.778], [9.795, 7.168, 21.779], [6.275, 5.526, 13.104], [8.033, 5.751, 22.261], [10.076, 6.096, 18.033], [2.781, 4.639, 21.976], [8.034, 0.501, 22.265], [4.536, 9.559, 23.79], [8.033, 9.561, 23.791], [1.037, 9.565, 23.795], [8.06, 9.794, 18.375], [9.232, 0.387, 15.02], [10.488, 1.615, 15.932], [8.034, 6.102, 16.616], [2.754, 5.198, 14.573], [2.315, 0.014, 13.966], [4.47, 6.305, 13.993], [3.011, 3.692, 17.96], [5.107, 2.305, 16.141], [9.674, 3.54, 18.018], [0.973, 3.461, 16.175], [4.446, 9.989, 18.559], [9.219, 2.954, 13.082], [10.17, 2.82, 14.093], [2.481, 7.088, 16.734], [1.273, 0.143, 16.414], [10.334, 6.047, 14.93], [5.78, 7.736, 14.661], [2.799, 0.852, 18.507], [9.018, 1.946, 12.167], [0.97, 4.673, 14.12], [4.946, 4.02, 17.28], [8.194, 8.648, 15.874], [2.728, 9.334, 15.544]]}, "structure_after_r2SCAN": {"cell_angstrom": [10.5, 10.5, 29.0], "elements": "Si Si Si O O Si O Si O O O O O Si O Si O Si O O O Si O O Si O O O O O Si Si Si O Si Si O Si O O O O Si O Si O O O O O Si Si O O O Si Si O O O Si O O Si O O O O O O O O O O Hf O Hf Hf Hf O O Hf O O O O O O Hf Hf O Hf Hf O O Hf Hf O O Hf Hf Hf O O O Hf O Hf O Hf Hf O O O O O Hf O O Hf O O O O O O O O O O Hf O O O O O Hf O O Hf O O O Hf O Zr O O O Zr O O O O Zr B O B O O O O O Zr Zr O Zr", "tags": "01111111100001010101110111110010001100111110011111000000000100001001011121112222112112211221212212122121211122121112112211112121121122212122222111111111111111111111111", "positions_angstrom": [[6.223, 4.49, 6.573], [6.609, 3.985, 9.741], [8.745, 2.222, 10.491], [1.285, 4.851, 11.944], [8.943, 6.455, 12.272], [1.631, 5.553, 10.524], [0.657, 5.234, 9.301], [7.906, 5.185, 12.081], [7.606, 5.098, 10.441], [4.187, 0.811, 5.923], [7.568, 8.087, 6.025], [6.368, 3.982, 8.101], [7.666, 4.291, 5.826], [6.071, 0.679, 15.871], [9.73, 7.758, 7.506], [5.407, 10.323, 11.2], [4.166, 2.169, 8.117], [8.425, 9.726, 14.458], [9.373, 4.705, 7.76], [4.649, 10.304, 12.618], [7.111, 0.145, 14.759], [3.102, 9.657, 12.65], [4.89, 8.663, 6.378], [1.817, 7.413, 15.795], [8.76, 7.984, 11.789], [5.21, 6.41, 10.176], [7.445, 7.908, 10.86], [6.987, 10.566, 10.845], [3.679, 10.112, 8.216], [10.27, 10.38, 7.233], [7.52, 0.17, 9.257], [9.988, 9.17, 8.247], [6.169, 7.696, 6.834], [6.127, 0.39, 8.398], [6.088, 7.717, 10.009], [4.32, 5.193, 10.74], [9.416, 6.224, 5.476], [9.2, 7.764, 5.971], [9.848, 3.318, 10.137], [2.996, 5.026, 9.866], [3.396, 8.224, 13.414], [8.795, 3.923, 12.698], [1.138, 8.62, 10.473], [8.571, 9.499, 8.924], [10.389, 3.931, 8.772], [1.742, 7.157, 10.686], [8.67, 1.317, 9.158], [7.205, 2.677, 10.488], [10.108, 8.593, 11.091], [8.485, 8.969, 13.062], [9.216, 4.729, 6.13], [3.746, 9.859, 6.596], [6.428, 7.874, 8.457], [5.076, 3.48, 5.968], [2.205, 9.547, 6.056], [0.645, 10.102, 5.9], [0.906, 2.618, 6.231], [0.977, 9.071, 8.867], [0.717, 1.18, 5.428], [5.171, 3.884, 10.446], [3.995, 2.358, 6.497], [5.842, 6.102, 6.535], [2.51, 2.918, 6.105], [4.596, 0.791, 8.879], [4.522, 0.961, 10.449], [0.59, 2.769, 7.851], [10.373, 3.712, 5.554], [2.169, 9.591, 11.318], [10.183, 8.895, 5.205], [5.086, 8.889, 10.524], [6.535, 5.625, 17.846], [3.834, 5.421, 12.261], [10.279, 4.383, 21.548], [3.25, 8.626, 17.727], [8.546, 4.591, 17.97], [6.665, 8.356, 17.594], [1.53, 0.248, 21.841], [6.779, 8.156, 22.938], [3.275, 2.91, 22.94], [6.779, 9.63, 21.549], [5.241, 0.566, 19.706], [10.276, 1.961, 19.204], [6.779, 1.658, 21.356], [1.244, 0.479, 19.748], [4.892, 5.823, 19.758], [5.027, 1.613, 23.313], [1.529, 1.618, 23.314], [4.866, 10.067, 16.001], [6.954, 1.92, 19.179], [10.279, 2.912, 22.941], [3.28, 9.633, 21.555], [10.402, 7.13, 19.287], [6.776, 2.909, 22.94], [4.169, 7.207, 15.762], [1.529, 6.866, 23.314], [10.282, 8.161, 22.942], [10.221, 7.078, 15.95], [3.279, 1.66, 21.355], [2.914, 5.915, 17.353], [5.029, 0.246, 21.84], [5.027, 5.495, 21.834], [6.734, 6.904, 16.034], [6.782, 6.907, 21.351], [1.627, 2.975, 19.242], [8.525, 1.614, 23.312], [1.56, 9.828, 18.164], [6.787, 0.466, 17.417], [3.521, 2.153, 19.26], [8.53, 6.863, 23.307], [1.528, 5.5, 21.838], [6.609, 7.016, 19.298], [1.525, 4.06, 23.367], [7.279, 3.131, 17.433], [8.543, 0.426, 19.493], [8.508, 8.226, 19.328], [5.027, 4.054, 23.362], [1.603, 4.224, 17.618], [1.578, 5.714, 19.676], [10.285, 1.662, 21.357], [3.28, 8.159, 22.94], [1.553, 8.261, 19.53], [5.328, 3.072, 19.101], [10.347, 8.571, 17.649], [10.272, 0.744, 17.469], [8.527, 4.056, 23.363], [8.594, 5.762, 19.626], [10.281, 9.633, 21.554], [4.987, 8.28, 19.548], [8.541, 3.048, 19.618], [6.778, 4.38, 21.548], [3.249, 6.99, 19.22], [5.735, 5.16, 15.473], [5.03, 6.861, 23.307], [3.278, 6.91, 21.354], [10.29, 6.912, 21.354], [6.51, 5.364, 12.84], [8.528, 5.495, 21.836], [10.622, 5.956, 17.591], [3.276, 4.382, 21.552], [8.529, 0.245, 21.841], [5.031, 9.303, 23.365], [8.528, 9.305, 23.366], [1.531, 9.308, 23.37], [8.548, 9.588, 17.91], [9.672, 0.219, 14.659], [11.184, 1.256, 15.324], [8.515, 5.981, 16.293], [2.946, 5.368, 14.892], [2.384, -0.03, 13.869], [4.834, 6.155, 13.834], [3.466, 3.38, 17.56], [5.48, 2.152, 15.795], [10.178, 3.476, 17.786], [1.365, 3.168, 15.823], [4.924, 9.736, 18.179], [9.541, 2.771, 12.792], [10.624, 2.674, 13.668], [2.945, 6.54, 16.074], [1.706, -0.296, 16.159], [10.585, 5.847, 14.504], [6.244, 7.571, 14.32], [3.289, 0.588, 18.118], [9.237, 1.702, 11.959], [1.358, 4.539, 13.9], [5.382, 3.843, 16.956], [8.607, 8.626, 15.715], [3.154, 9.053, 15.311]]}, "run_times": ["melt and quench of 2 cells with the learned potential PET-MAD, 64 runs (167 atoms): 2,121 to 6,222 s each on 4 vCPUs (AMD EPYC, Intel Xeon).", "r²SCAN relaxation, 128 runs (167 atoms): 126 to 1,137 s each on 16 vCPUs (AMD EPYC, Intel Xeon).", "HSE06 single point, 4 runs (167 atoms): 639 to 1,405 s each on 16 vCPUs (AMD EPYC, Intel Xeon)."]}